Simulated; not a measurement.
{"formula": "In2GeTe", "space_group": "I-42d", "property": "surface energy and band edges", "of": {"face": "(1 0 1)", "terminations": ["half a plane of Te, with In at 0.71 Å beneath it as cut", "half a plane of Te, with In at 0.96 Å beneath it as cut"]}, "method": {"name": "r²SCAN+rVV10 on a slab, with HSE06 for the band edges that are marked so", "program": "dft", "known_error": "In our tests on ten faces, ionisation energies were on average 0.4 eV off in HSE06 and 0.8 in r²SCAN, and up to 1.1 and 1.7 too low (MgO), and seven faces' affinities 0.3 and 0.4 eV off on average, and up to 0.9 and 1.2; the surface energy is untested."}, "notes": ["The band edges given are the crystal's own.", "The surface stress is rough: in our test on one face of a metal, it went from 0.8 to 1.9 N/m with the mesh and the thickness.", "The cut leaves half of one plane on each side, and a face that ends in a whole plane can have very different values.", "The cut breaks 6.6 In–Te (2.93 Å) and 2.2 In–Ge (2.60 Å) bonds per nm², for the two new faces together.", "The slab's two sides differ, so its energy and stress are their means, and any pair of numbers is in the order of the terminations.", "The slab is bare and stoichiometric. A learned potential (PET-OMat) chose its cut and starting positions, from which r²SCAN+rVV10 relaxed it, with its middle held. A reconstruction may have been missed.", "The remaining notes are on the crystal's structure and ground state.", "The ground state's two gaps alone don't show whether spin–orbit coupling has inverted the bands.", "With spin–orbit coupling a gap in r²SCAN+rVV10 is usually too narrow, unless the bands are inverted, so it needn't be nearer the real one than the gap without."], "caution": "Some of these results are doubtful; see the notes after them.", "values": {"mean_surface_energy_J_per_m2": 0.71, "ionisation_energy_eV": [5.14, 5.01], "electron_affinity_eV": [4.9, 4.77], "ionisation_energy_hse06_eV": [5.28, 5.11], "electron_affinity_hse06_eV": [4.79, 4.62], "work_function_eV": [5.05, 4.92], "mean_tensile_surface_stress_averaged_over_directions_N_per_m": 0.7, "outer_atoms_move_out_from_slab_middle_A": [{"Te": 0.09}, {"Te": -0.26}]}, "structure": {"cell": {"a": 6.358, "c": 12.747}, "sites": [["In", "8d", 0.206, 0.25, 0.125], ["Ge", "4a", 0, 0, 0], ["Te", "4b", 0, 0, 0.5]], "relaxed_in": "r²SCAN+rVV10", "starting_structure": "a calculated one from the Alexandria database", "slab": {"atoms": 64, "thickness_A": 22.8, "surface_cell": {"a": 7.8, "b": 11.9, "gamma": 102.7}}}, "ground_state": {"method": "r²SCAN+rVV10", "program": "dft", "energy_above_hull_meV_per_atom": 6, "magnetic_order": "none"}, "notes_on_the_results": {"notes": ["Relaxing moves In atoms by up to 1.6 Å, so the values are of a face that has rearranged, and may no longer end as it was cut.", "The slab has no gap, because its faces have states of their own or charge passes between them. Moments or a larger reconstruction could open a gap and lower the energy.", "HSE06 was run on a mesh that is coarse for a slab with no gap, so its band edges are less sure.", "The values leave out spin–orbit coupling, which takes the crystal's gap from 0.24 to 0.08 eV, and can move both band edges. If it inverts the bands, the real face may have states that cross the gap.", "Another cut of this face gives 0.73 J/m².", "Another cut of this face, which the learned potential puts about as low or lower, wasn't calculated to the end or failed a check.", "The remaining notes are on the crystal's structure and ground state.", "In r²SCAN+rVV10, a gap as narrow as this crystal's is often half the real one, or less."]}, "run_times": {"this_property": ["The learned potential PET-OMat, first guess at the structure, which DFT may not use (8 atoms): 14 s on 4 vCPUs (AMD EPYC).", "The learned potential PET-OMat, screening and relaxations of candidate slabs, 3 runs (at most 128 atoms): from 57 s (1 face) to 3.4 min (13 faces) on 16 vCPUs, summing to 5.6 min.", "r²SCAN+rVV10 relaxation in a fixed cell (24 atoms, 9 k-points, cell with vacuum, 6 steps): 2.2 min on 4 vCPUs (Intel Xeon 6975P-C).", "r²SCAN+rVV10 relaxation in a fixed cell, 8 runs (cell with vacuum): from 25 s (16 atoms, 16 k-points, 6 steps) to 8.3 min (64 atoms, 20 k-points, 6 steps) on 16 vCPUs, summing to 25 min.", "r²SCAN+rVV10 single point, 17 runs: from 16 s (16 atoms, 25 k-points, cell with vacuum) to 6.4 min (48 atoms, 35 k-points, cell with vacuum) on 16 vCPUs, summing to 34 min.", "r²SCAN+rVV10 single point, 6 runs: from 12 s (8 atoms, 128 k-points) to 84 s (8 atoms, 756 k-points) on 4 vCPUs, summing to 3.8 min.", "r²SCAN+rVV10 single point with band energies, 3 runs (cell with vacuum): from 60 s (24 atoms, 25 k-points, bands at 16 k-points) to 3.4 min (64 atoms, 10 k-points, bands at 14 k-points) on 16 vCPUs (AMD EPYC), summing to 6.5 min.", "r²SCAN+rVV10 single point with band energies (8 atoms, 75 k-points, bands at 1 k-point): 14 s on 4 vCPUs (AMD EPYC).", "HSE06 single point with band energies, 2 runs (8 atoms, 75 k-points): 37 s (bands at 1 k-point) and 39 s (bands at 3 k-points) on 16 vCPUs.", "HSE06 single point, 2 runs (9 k-points, cell with vacuum): 5.7 min (16 atoms) and 12 min (24 atoms) on 16 vCPUs (AMD EPYC).", "HSE06 single point, 2 runs (48 atoms, 6 k-points, cell with vacuum): 48 min to 2.6 h each on 32 vCPUs (AMD EPYC).", "Together these used 133 vCPU-hours.", "These runs were for 5 cuts of its faces together."]}}